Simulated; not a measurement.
{"material": "amorphous Sn₃₆Zr₂₆Mg₂₀Ga₁₈ oxide", "family": "amorphous oxide semiconductors", "design": {"base": "Sn", "second": "Zr", "second_percent": 26, "third": "Mg", "third_percent": 20, "fourth": "Ga", "fourth_percent": 18}, "nominal_atomic_percent": {"Ga": 6.64, "Mg": 7.38, "O": 63.1, "Sn": 13.28, "Zr": 9.59}, "method": "One cell of this glass, which learned potentials quenched from the melt and DFT then relaxed. One cell's values scatter about the glass's. Springs kept the hot anions from pairing. So fast a quench leaves more disorder than a real glass has, and the composition may really crystallise or unmix. VASP then calculated the cells in r²SCAN+rVV10 at one k-point, without spin. A cell counts as relaxed if no force is over 0.15 eV/Å. A learned potential proposes how the ions follow a strain or a field, and directions in which it slides are pinned. That can leave one cell's modulus a fifth too high. The moduli are Voigt's averages, an upper bound. Neighbours are counted within 1.32 times the cation's usual distance to its three nearest anions, and their means are over the cations. The mean bond length averages each kind of bond's median. The formation energy is from the elements' crystals and molecules, whose runs had their own cutoff and k-meshes, with no correction. The electrons' responses are plain r²SCAN's. The spectrum is of independent electrons on a finer mesh, with the empty bands raised by HSE06's shift. Tauc's line is fitted where α is 30,000 to 200,000 per cm, and no gap is given where it ends well below the cells' lowest transitions. The index is at 633 nm, from ε∞ in a finite field, with that spectrum's dispersion.", "check_against_measurements": {"summary": "Against measurements on dense films and bulk glasses of oxides and oxynitrides, this method's mean error, and its root-mean-square error in a change, were: density 1% low and 5% (45 cases); Young's modulus 18% low and 21% (29 cases); index 1% high and 3% (34 cases); dielectric constant κ 3% low and 37% (76 cases); Tauc gap 13% low and 23% (31 cases, and 1 with no value). Over amorphous materials of all sorts, they were 1% high and 2% for 50 bond lengths, and 1% high and 13% for 53 coordination numbers. No formation energy or thermal conductivity was compared.", "properties": {"density": {"bar": "met", "least_change_taken_as_resolved": "12%"}, "Young's modulus": {"bar": "missed, with an error in a change of 21% (23% among films), against a bar of 11% and 64% for predicting no change", "least_change_taken_as_resolved": "26%"}, "refractive index": {"bar": "missed, with an error in a change of 4.1% among films, against a bar of 3.5% and 19% for predicting no change", "least_change_taken_as_resolved": "7%"}, "dielectric constant κ": {"bar": "missed, with an error in a change of 37% (45% among films), against a bar of 15% and 90% for predicting no change", "least_change_taken_as_resolved": "57%"}, "mean bond length": {"bar": "missed, with an error in a change of 2.7% among films, against a bar of 2% and 22% for predicting no change", "least_change_taken_as_resolved": "4%"}, "mean coordination number": {"bar": "missed, with an error in a change of 13% (15% among films), against a bar of 10% and 69% for predicting no change", "least_change_taken_as_resolved": "17%"}}}, "atoms_in_the_cell": {"Ga": 6, "Mg": 7, "O": 62, "Sn": 13, "Zr": 10}, "density_g_per_cm3": 5.57, "youngs_modulus_gpa": 133.643, "mean_coordination": 5.667, "mean_bond_length_angstrom": 2.067, "formation_energy_ev_per_atom": -2.534, "bulk_modulus_gpa": 117.001, "shear_modulus_gpa": 51.023, "failures": [], "structure_from_the_learned_potential": {"cubic_cell_side_angstrom": 10.647, "positions_angstrom": {"Ga": [[2.209, 9.853, 0.441], [8.416, 4.766, 0.874], [10.037, 10.506, 10.513], [0.735, 8.482, 8.325], [8.991, 7.696, 0.963], [8.838, 1.996, 2.461]], "Mg": [[0.978, 1.087, 8.272], [7.543, 8.294, 6.008], [4.145, 8.95, 7.98], [3.063, 3.025, 8.114], [0.381, 3.936, 3.019], [9.62, 8.411, 3.552], [6.651, 6.821, 9.361]], "O": [[6.458, 8.787, 10.46], [1.06, 9.862, 9.533], [4.184, 4.162, 4.052], [9.868, 4.789, 7.211], [4.148, 4.794, 7.02], [7.318, 1.025, 2.893], [5.021, 2.77, 8.769], [1.387, 5.334, 4.177], [7.242, 4.411, 5.701], [1.41, 2.862, 9.198], [6.326, 5.071, 8.635], [2.888, 7.951, 4.026], [4.369, 3.646, 1.301], [2.861, 10.548, 2.107], [10.161, 10.192, 4.061], [7.028, 0.808, 9.546], [4.627, 1.096, 3.878], [5.362, 9.051, 2.142], [5.945, 6.655, 4.073], [7.16, 3.5, 0.176], [8.335, 6.204, 2.093], [8.583, 6.393, 10.227], [1.737, 5.59, 6.749], [10.353, 2.077, 3.577], [7.003, 7.878, 7.801], [5.499, 1.981, 6.143], [8.262, 1.503, 5.339], [2.017, 0.235, 4.795], [1.419, 5.035, 1.488], [9.392, 3.636, 1.926], [3.959, 6.673, 2.228], [8.719, 1.007, 0.826], [3.338, 4.631, 9.669], [8.678, 7.127, 4.903], [9.754, 0.975, 9.058], [3.982, 9.494, 5.873], [5.605, 10.179, 8.039], [5.721, 6.012, 0.525], [7.835, 2.894, 7.777], [10.13, 7.307, 7.582], [2.013, 2.457, 2.301], [0.71, 9.9, 6.917], [2.497, 8.042, 0.874], [3.829, 9.685, 10.064], [0.49, 7.871, 4.906], [9.604, 4.031, 10.005], [2.419, 8.048, 7.477], [2.603, 2.784, 6.1], [6.817, 4.193, 2.884], [3.174, 0.927, 7.876], [9.08, 8.993, 10.096], [4.408, 7.248, 9.108], [0.529, 10.481, 1.28], [6.452, 9.515, 4.802], [8.485, 9.823, 6.833], [8.286, 8.972, 2.13], [9.574, 4.63, 4.591], [5.514, 0.872, 0.88], [3.254, 1.727, 0.028], [10.623, 7.606, 2.005], [1.167, 6.567, 9.407], [10.545, 1.909, 6.633]], "Sn": [[9.844, 0.219, 5.877], [2.877, 4.61, 5.38], [3.972, 1.576, 1.989], [2.901, 6.156, 8.348], [5.104, 5.112, 2.598], [8.395, 2.327, 9.661], [2.025, 8.948, 5.567], [7.765, 5.555, 3.994], [10.034, 5.714, 8.958], [6.026, 3.762, 7.15], [5.365, 4.241, 10.199], [6.996, 10.241, 1.342], [6.496, 0.888, 4.698]], "Zr": [[4.904, 8.384, 3.939], [9.067, 3.257, 6.164], [2.096, 3.44, 0.291], [4.885, 0.761, 9.472], [1.05, 0.666, 3.043], [7.525, 9.614, 8.635], [4.555, 7.901, 0.524], [10.55, 6.152, 5.714], [3.595, 1.046, 5.891], [1.768, 6.819, 2.378]]}}, "structure_relaxed_by_dft": {"cubic_cell_side_angstrom": 10.636, "positions_angstrom": {"Ga": [[2.218, 9.868, 0.451], [8.395, 4.762, 0.868], [10.032, 10.491, 10.502], [0.724, 8.469, 8.341], [8.983, 7.687, 0.953], [8.828, 1.997, 2.46]], "Mg": [[0.981, 1.075, 8.262], [7.533, 8.278, 6.001], [4.181, 8.913, 7.964], [3.05, 3.023, 8.107], [0.381, 3.938, 3.019], [9.599, 8.408, 3.541], [6.654, 6.812, 9.354]], "O": [[6.461, 8.775, 10.439], [1.071, 9.872, 9.525], [4.15, 4.15, 4.011], [9.875, 4.771, 7.194], [4.165, 4.809, 6.987], [7.302, 1.018, 2.894], [5.008, 2.767, 8.755], [1.382, 5.333, 4.18], [7.243, 4.403, 5.684], [1.395, 2.865, 9.186], [6.33, 5.065, 8.623], [2.888, 7.925, 4.046], [4.35, 3.637, 1.287], [2.87, 10.534, 2.14], [10.146, 10.184, 4.055], [7.017, 0.81, 9.539], [4.621, 1.107, 3.885], [5.36, 9.047, 2.136], [5.929, 6.651, 4.081], [7.145, 3.489, 0.169], [8.303, 6.208, 2.091], [8.572, 6.374, 10.206], [1.745, 5.591, 6.741], [10.34, 2.09, 3.602], [6.974, 7.88, 7.796], [5.494, 1.98, 6.14], [8.251, 1.491, 5.335], [2.018, 0.238, 4.808], [1.422, 5.031, 1.488], [9.391, 3.638, 1.92], [3.953, 6.665, 2.217], [8.711, 1.007, 0.823], [3.329, 4.618, 9.644], [8.671, 7.124, 4.893], [9.739, 0.962, 9.032], [3.986, 9.477, 5.87], [5.596, 10.186, 8.017], [5.715, 5.999, 0.527], [7.831, 2.889, 7.755], [10.118, 7.286, 7.57], [1.998, 2.461, 2.306], [0.706, 9.883, 6.919], [2.491, 8.05, 0.886], [3.837, 9.664, 10.054], [0.484, 7.876, 4.899], [9.595, 4.014, 9.986], [2.43, 8.045, 7.485], [2.604, 2.783, 6.096], [6.804, 4.181, 2.881], [3.164, 0.939, 7.881], [9.099, 8.961, 10.059], [4.414, 7.225, 9.104], [0.529, 10.485, 1.292], [6.445, 9.503, 4.801], [8.48, 9.801, 6.821], [8.284, 8.981, 2.115], [9.564, 4.635, 4.576], [5.494, 0.885, 0.883], [3.214, 1.691, 0.036], [10.608, 7.586, 2.007], [1.164, 6.558, 9.4], [10.546, 1.906, 6.627]], "Sn": [[9.838, 0.215, 5.879], [2.877, 4.603, 5.37], [3.96, 1.583, 2.001], [2.897, 6.152, 8.341], [5.096, 5.102, 2.58], [8.388, 2.324, 9.637], [2.024, 8.936, 5.581], [7.748, 5.555, 3.984], [10.029, 5.692, 8.944], [6.025, 3.763, 7.135], [5.357, 4.235, 10.178], [6.981, 10.242, 1.338], [6.49, 0.882, 4.698]], "Zr": [[4.896, 8.381, 3.941], [9.073, 3.246, 6.134], [2.083, 3.435, 0.296], [4.868, 0.764, 9.46], [1.04, 0.667, 3.06], [7.523, 9.614, 8.625], [4.549, 7.894, 0.521], [10.537, 6.156, 5.701], [3.601, 1.039, 5.898], [1.772, 6.811, 2.389]]}}, "run_times": ["melt and quench on the learned potential PET-MAD-S 1.6 (with VASP's single points, to correct its pressure), 6 runs (97 to 105 atoms): 2,832 to 5,718 s each on 16 vCPUs (AMD EPYC, Intel Xeon).", "r²SCAN+rVV10 relaxation in VASP, 6 runs (97 to 105 atoms): 476 to 1,902 s each on 16 vCPUs (AMD EPYC, Intel Xeon).", "r²SCAN response to a field in VASP, 4 runs (97 to 100 atoms): 1,462 to 1,931 s each on 16 vCPUs (AMD EPYC, Intel Xeon).", "r²SCAN+rVV10 force constants in VASP, 4 runs (97 to 100 atoms): 1,384 to 1,538 s each on 16 vCPUs (AMD EPYC, Intel Xeon).", "r²SCAN+rVV10 elastic constants in VASP, 6 runs (97 to 105 atoms): 1,782 to 2,848 s each on 16 vCPUs (AMD EPYC, Intel Xeon).", "HSE06 levels in VASP, 4 runs (97 to 100 atoms): 190 to 354 s each on 16 vCPUs (AMD EPYC, Intel Xeon).", "r²SCAN optical spectrum in VASP, 4 runs (97 to 100 atoms): 1,316 to 2,202 s each on 16 vCPUs (AMD EPYC, Intel Xeon)."]}